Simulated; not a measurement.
{"material": "P4/mmm TiAl(101) on Pm-3n Nb₃Sn(111)", "family": "joints between two conductors", "design": {"substrate": "Nb3Sn", "film": "TiAl", "fit": 1}, "method": "One abrupt interface between two stoichiometric slabs in vacuum, at 0 K, with the film strained to the substrate. Indices are on the axes of each space group's standard setting. Each crystal was relaxed beforehand in r²SCAN+rVV10 in VASP. The learned potential PET-MAD ranked its faces and endings, and with D3 chose the arrangement, and but for magnetic metals and some other magnets set the film's thinning and inner displacements and each slab's far face, which DFT holds as they are. r²SCAN+rVV10 in our DFT code (PAW, 480 eV, dipole correction) relaxed up to 6 Å on each side of the interface, and the same atoms of each slab alone, for up to three pairs of endings. The values are those of the pair with the highest work of separation less the cost of its two cuts, which is the potential's less what the bare slabs gain in DFT.", "check_against_measurements": {"summary": "The works were compared with published values for 30 pairs. The 6 pairs of solid elements, whose values rest on estimated surface energies, were 0.27 J/m² off (root mean square), but the 24 of a metal on a carbide, nitride or boride, mostly measured as liquid drops and then raised by 28% (the median by which the solid metals' calculated surface energies exceed their liquids' measured surface tensions), were 1.3 J/m² too high on average, and their differences hardly beat predicting none (1.15 against 1.26 J/m²). The work functions of 41 faces, nearly all of elements, were 0.31 eV off, and 0.11 eV too low on average. Works between other compounds, and the distance, are unchecked. About a fifth of the library was added after this comparison: most of its magnets, ordered alloys and semimetals, every crystal of over 24 atoms, and those with Pr, Nd or a noble gas.", "properties": {"work of separation": {"bar": "missed, with an error in a change of 1.18 J/m², against a bar of 0.45 and 1.44 for predicting no change", "least_change_taken_as_resolved": "1.45 J/m²"}, "contact potential": {"bar": "missed, with an error in a change of 0.41 eV, against a bar of 0.30 and 0.82 for predicting no change", "least_change_taken_as_resolved": "0.45 eV"}}}, "warnings": ["Nothing tests how far the two crystals would react in time, or whether this interface could be grown. Other faces, endings or oxygen contents can give very different values."], "substrate": {"formula": "Nb3Sn", "space_group": "Pm-3n", "lattice_lengths_A": [5.291, 5.291, 5.291], "face": "(111)", "cells_in_the_ending": 1, "outer_planes_before_relaxing": "Nb₃, Sn at 0.8 Å, Nb₃ at 1.5 Å, Sn at 2.3 Å", "on_the_relaxed_bare_face": "each element's outermost atom lies at a depth of 0.0 Å for Nb and 0.5 Å for Sn", "bare_work_function_eV": 3.75}, "film": {"formula": "TiAl", "space_group": "P4/mmm", "lattice_lengths_A": [2.806, 2.806, 4.061], "face": "(101)", "cells_in_the_ending": 1, "outer_planes_before_relaxing": "TiAl, TiAl at 2.3 Å", "on_the_relaxed_bare_face": "each element's outermost atom lies at a depth of 0.0 Å for Al and 0.1 Å for Ti", "note": "The lattice lengths are the unstrained crystal's, and the bare levels the strained film's.", "bare_work_function_eV": 4.43}, "fit": "7 cells of TiAl(101) on 2 of Nb₃Sn(111), with [12-1] along [10-1], in 97.0 Å² and 134 atoms; the film is strained by +0.8% and −0.8% in the plane and +0.1% along its normal", "values": {"work_of_separation_J_per_m2": 3.3, "shortest_distance_across_A": 2.6, "contact_potential_eV": 0.68}, "standard_errors": {}, "definitions": {"work_of_separation_J_per_m2": "The energy to part the interface into two relaxed slabs, with the film still strained.", "shortest_distance_across_A": "The shortest distance between an atom of the substrate and one of the film.", "contact_potential_eV": "The film's work function less the substrate's, on the bare faces that join."}, "search": ["the learned potential PET-MAD, with D3's dispersion, relaxed 64 placings of 2 pairs of endings, and has a work of separation of 3.62 J/m² for this one", "Nb₃Sn ends, before relaxing and in one cell of its face, in Nb₃, Sn at 0.8 Å, Nb₃ at 1.5 Å, Sn at 2.3 Å", "TiAl ends, before relaxing and in one cell of its face, in TiAl, TiAl at 2.3 Å", "TiAl's (101) is (111) on the fcc-like axes that are often used for it"], "other_endings": ["in the same DFT with Nb₃Sn ending in Sn, Nb₃ at 0.8 Å, Sn at 1.5 Å, Nb₃ at 2.3 Å, which ranks 0.16 J/m² behind: contact potential +0.27 eV and work of separation 3.15 J/m², with a bare work function of 4.16 eV for Nb₃Sn and Al–Sn nearest across (its joined cell's furthest atom, of Ti, moved 0.50 Å)"], "bonding": "shortest distance across 2.60 Å (Ti–Nb, the film's atom first); contacts within 1.17 times their covalent radii and 0.7 Å of both atoms' shortest: Ti–Nb 13.4 per nm² at 2.60–3.25 Å, Al–Nb 14.4 per nm² at 2.66–3.17 Å, Ti–Sn 3.1 per nm² at 2.96–3.14 Å", "structure": {"cell_A": [[7.483, 0.0, 0.0], [0.0, 12.961, 0.0], [0.0, 0.0, 35.84]], "symbols": "Sn Nb Nb Nb Sn Nb Nb Nb Sn Nb Nb Nb Sn Nb Nb Nb Sn Nb Nb Nb Sn Nb Nb Nb Sn Nb Nb Nb Sn Nb Nb Nb Sn Nb Nb Nb Sn Nb Nb Nb Sn Nb Nb Nb Sn Nb Nb Nb Sn Nb Nb Nb Sn Nb Nb Nb Sn Nb Nb Nb Sn Nb Nb Nb Ti Al Ti Al Ti Al Ti Al Ti Al Ti Al Ti Al Ti Al Ti Al Ti Al Ti Al Ti Al Ti Al Ti Al Ti Al Ti Al Ti Al Ti Al Ti Al Ti Al Ti Al Ti Al Ti Al Ti Al Ti Al Ti Al Ti Al Ti Al Ti Al Ti Al Ti Al Ti Al Ti Al Ti Al Ti Al", "substrate_atoms": 64, "positions_from_the_learned_potential_A": [[7.48, 4.33, 6.65], [2.94, 4.94, 7.56], [1.74, 0.08, 7.56], [6.55, 1.47, 7.56], [3.74, 2.16, 8.14], [1.03, 5.91, 8.9], [5.59, 4.41, 8.91], [0.87, 2.64, 8.9], [0.0, 0.0, 9.85], [2.82, 0.54, 10.42], [5.61, 2.18, 10.42], [2.79, 3.77, 10.42], [0.0, 4.32, 11.22], [0.94, 1.62, 12.0], [5.61, -0.0, 12.0], [4.68, 4.86, 12.0], [3.74, 2.16, 12.76], [6.55, 2.65, 13.5], [1.91, 4.33, 13.49], [6.52, 5.96, 13.49], [7.48, 12.96, 14.34], [4.63, 3.78, 15.04], [1.88, 2.1, 15.07], [4.71, 0.58, 15.11], [0.01, 4.32, 15.62], [2.88, 4.89, 16.64], [1.76, 0.01, 16.82], [6.57, 1.58, 16.72], [3.71, 2.17, 17.38], [0.9, 5.96, 17.79], [5.63, 4.24, 17.77], [1.02, 2.92, 17.85], [3.74, 10.81, 6.65], [6.68, 11.42, 7.56], [5.48, 6.56, 7.56], [2.81, 7.95, 7.56], [0.0, 8.64, 8.14], [4.77, 12.39, 8.9], [1.85, 10.89, 8.91], [4.61, 9.12, 8.9], [3.74, 6.48, 9.85], [6.57, 7.02, 10.42], [1.87, 8.66, 10.42], [6.54, 10.25, 10.42], [3.74, 10.8, 11.22], [4.68, 8.1, 12.0], [1.87, 6.48, 12.0], [0.94, 11.34, 12.0], [7.48, 8.64, 12.76], [2.79, 9.15, 13.48], [5.65, 10.82, 13.49], [2.77, 12.45, 13.49], [3.75, 6.48, 14.29], [0.88, 10.27, 15.06], [5.63, 8.6, 15.03], [0.98, 7.07, 15.0], [3.72, 10.8, 15.58], [6.54, 11.39, 16.75], [5.61, 6.5, 16.62], [2.83, 8.02, 16.72], [7.48, 8.62, 17.32], [4.44, 12.41, 17.81], [1.97, 10.59, 17.8], [4.73, 9.3, 17.78], [5.44, 6.6, 29.06], [2.77, 7.51, 29.19], [3.27, 9.1, 26.78], [3.8, 6.32, 26.81], [4.31, 7.89, 24.5], [4.84, 5.11, 24.5], [5.34, 6.67, 22.17], [2.69, 7.61, 22.2], [3.18, 9.22, 19.97], [3.79, 6.42, 19.09], [0.09, 8.45, 29.06], [4.91, 9.36, 29.19], [5.41, 10.95, 26.78], [5.94, 8.17, 26.81], [6.45, 9.74, 24.5], [6.98, 6.97, 24.5], [0.0, 8.54, 22.19], [4.83, 9.46, 22.24], [5.26, 11.03, 19.96], [5.84, 8.21, 19.99], [3.3, 4.75, 29.06], [0.64, 5.66, 29.19], [1.13, 7.24, 26.78], [1.66, 4.46, 26.81], [2.17, 6.04, 24.5], [2.71, 3.26, 24.5], [3.23, 4.85, 22.2], [0.54, 5.77, 22.23], [1.09, 7.45, 19.94], [1.65, 4.61, 19.98], [6.5, 1.04, 29.06], [3.84, 1.96, 29.19], [4.34, 3.54, 26.78], [4.87, 0.76, 26.81], [5.38, 2.34, 24.5], [5.91, 12.52, 24.5], [6.43, 1.13, 22.19], [3.74, 2.06, 22.22], [4.17, 3.63, 19.93], [4.85, 0.9, 20.03], [1.16, 2.89, 29.06], [5.98, 3.81, 29.19], [6.48, 5.39, 26.78], [7.01, 2.61, 26.81], [0.03, 4.19, 24.5], [0.57, 1.41, 24.5], [1.09, 3.0, 22.21], [5.89, 3.9, 22.2], [6.49, 5.45, 19.92], [6.85, 2.67, 19.91], [4.37, 12.15, 29.06], [1.7, 0.1, 29.19], [2.2, 1.69, 26.78], [2.73, 11.87, 26.81], [3.24, 0.49, 24.5], [3.77, 10.67, 24.5], [4.24, 12.24, 22.25], [1.56, 0.19, 22.17], [2.15, 1.67, 19.93], [2.61, 11.99, 19.98], [2.23, 10.3, 29.06], [7.05, 11.21, 29.19], [0.06, 12.8, 26.78], [0.6, 10.02, 26.81], [1.1, 11.59, 24.5], [1.64, 8.82, 24.5], [2.15, 10.36, 22.26], [6.96, 11.35, 22.17], [7.42, 12.9, 19.39], [0.38, 10.16, 19.96]], "relaxed_positions_A": [[7.48, 4.33, 6.65], [2.94, 4.94, 7.56], [1.74, 0.08, 7.56], [6.55, 1.47, 7.56], [3.74, 2.16, 8.14], [1.03, 5.91, 8.9], [5.59, 4.41, 8.91], [0.87, 2.64, 8.9], [0.0, 0.0, 9.85], [2.82, 0.54, 10.42], [5.61, 2.18, 10.42], [2.79, 3.77, 10.42], [0.0, 4.32, 11.22], [0.94, 1.62, 12.0], [5.61, 0.0, 12.0], [4.68, 4.86, 12.0], [3.74, 2.16, 12.76], [6.54, 2.66, 13.51], [1.92, 4.32, 13.5], [6.53, 5.97, 13.49], [7.48, 12.95, 14.29], [4.63, 3.79, 15.04], [1.86, 2.1, 15.07], [4.68, 0.59, 15.11], [0.02, 4.33, 15.62], [2.87, 4.9, 16.61], [1.75, -0.05, 16.76], [6.58, 1.59, 16.66], [3.68, 2.16, 17.4], [0.92, 5.94, 17.85], [5.68, 4.2, 17.81], [0.96, 2.94, 17.91], [3.74, 10.81, 6.65], [6.68, 11.42, 7.56], [5.48, 6.56, 7.56], [2.81, 7.95, 7.56], [0.0, 8.64, 8.14], [4.77, 12.39, 8.9], [1.85, 10.89, 8.91], [4.61, 9.12, 8.9], [3.74, 6.48, 9.85], [6.57, 7.02, 10.42], [1.87, 8.66, 10.42], [6.54, 10.25, 10.42], [3.74, 10.8, 11.22], [4.68, 8.1, 12.0], [1.87, 6.48, 12.0], [0.94, 11.34, 12.0], [7.48, 8.64, 12.76], [2.78, 9.15, 13.5], [5.65, 10.79, 13.5], [2.8, 12.45, 13.47], [3.76, 6.48, 14.28], [0.91, 10.27, 15.02], [5.64, 8.6, 15.03], [0.99, 7.06, 15.0], [3.74, 10.81, 15.6], [6.53, 11.4, 16.68], [5.64, 6.5, 16.63], [2.89, 8.05, 16.71], [7.53, 8.63, 17.3], [4.43, 12.38, 17.87], [2.02, 10.62, 17.87], [4.76, 9.36, 17.84], [5.4, 6.57, 29.17], [2.74, 7.48, 29.29], [3.23, 9.07, 26.89], [3.77, 6.29, 26.92], [4.27, 7.87, 24.61], [4.81, 5.09, 24.61], [5.28, 6.67, 22.25], [2.63, 7.59, 22.31], [3.15, 9.16, 20.07], [3.78, 6.4, 19.07], [0.05, 8.42, 29.17], [4.87, 9.34, 29.29], [5.37, 10.92, 26.89], [5.9, 8.14, 26.92], [6.41, 9.72, 24.61], [6.94, 6.94, 24.61], [-0.05, 8.55, 22.27], [4.79, 9.43, 22.33], [5.25, 11.01, 20.07], [5.83, 8.19, 20.04], [3.26, 4.72, 29.17], [0.6, 5.63, 29.29], [1.09, 7.22, 26.89], [1.63, 4.44, 26.92], [2.13, 6.02, 24.61], [2.67, 3.24, 24.61], [3.18, 4.84, 22.28], [0.51, 5.76, 22.31], [1.06, 7.4, 20.0], [1.58, 4.54, 20.08], [6.47, 1.02, 29.17], [3.81, 1.93, 29.29], [4.3, 3.52, 26.89], [4.84, 0.74, 26.92], [5.34, 2.31, 24.61], [5.88, 12.5, 24.61], [6.39, 1.11, 22.26], [3.7, 2.04, 22.3], [4.1, 3.59, 19.96], [4.81, 0.84, 20.12], [1.12, 2.87, 29.17], [5.94, 3.78, 29.29], [6.44, 5.37, 26.89], [6.97, 2.59, 26.92], [-0.0, 4.16, 24.61], [0.53, 1.39, 24.61], [1.03, 2.99, 22.31], [5.84, 3.88, 22.29], [6.43, 5.42, 19.99], [6.82, 2.63, 20.0], [4.33, 12.13, 29.17], [1.67, 0.08, 29.29], [2.16, 1.66, 26.89], [2.7, 11.85, 26.92], [3.2, 0.46, 24.61], [3.74, 10.64, 24.61], [4.19, 12.23, 22.36], [1.53, 0.17, 22.28], [2.09, 1.6, 19.99], [2.58, 11.94, 20.11], [2.19, 10.28, 29.17], [7.01, 11.19, 29.29], [0.02, 12.77, 26.89], [0.56, 9.99, 26.92], [1.07, 11.57, 24.61], [1.6, 8.79, 24.61], [2.12, 10.33, 22.39], [6.92, 11.33, 22.27], [7.36, 12.88, 19.21], [0.39, 10.14, 20.02]], "largest_force_eV_per_A": 0.05}, "run_times": ["structure search with the learned potential PET-MAD and D3 (134 atoms): 267 s on 16 vCPUs (Intel Xeon).", "r²SCAN+rVV10 relaxation of a slab in our DFT code, 5 runs (64 to 134 atoms): 42 to 452 s each on 16 vCPUs (AMD EPYC).", "r²SCAN+rVV10 single point of a slab in our DFT code, 5 runs (64 to 134 atoms): 61 to 244 s each on 16 vCPUs (AMD EPYC, Intel Xeon)."]}